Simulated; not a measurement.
{"formula": "Zn3NF3", "space_group": "Pm-3m", "property": "elastic stiffness", "method": {"name": "r²SCAN, from the stresses under strains of about 1% with the atoms relaxed, at 0 K", "program": "dft", "known_error": "In our tests of r²SCAN on semiconductors and insulators without moments, the bulk modulus was typically 6% from the measured one (167 crystals), and the shear modulus 4%, mostly too high (57)."}, "notes": ["The constants are the independent ones, in Voigt's notation.", "The first three moduli are a polycrystal's, as Hill's means of Reuss's and Voigt's bounds, and they give the sound speeds and the Debye temperature. The hydrostatic bulk modulus is a single crystal's, in the limit of zero pressure. The minimum conductivity is Cahill's estimate of what vibrations alone would carry in the same solid fully disordered, at high temperature, and isn't the crystal's.", "An elastically stable crystal can still have unstable vibrations.", "The remaining notes are on the crystal's structure and ground state.", "The gap in r²SCAN is typically 20 to 30% too narrow, by our tests."], "structure": {"cell": {"a": 4.242}, "sites": [["Zn", "3c", 0, 0.5, 0.5], ["N", "1b", 0.5, 0.5, 0.5], ["F", "3d", 0.5, 0, 0]], "relaxed_in": "r²SCAN", "starting_structure": "a calculated one from the Alexandria database"}, "values": {"bulk_modulus_GPa": 144, "shear_modulus_GPa": 60.3, "young_modulus_GPa": 159, "poisson_ratio": 0.32, "elastically_stable": true, "elastic_constants_GPa": {"C11": 225, "C12": 104, "C44": 60.1}, "density_g_per_cm3": 5.81, "hydrostatic_bulk_modulus_GPa": 144, "bulk_modulus_bounds_GPa": [144, 144], "shear_modulus_bounds_GPa": [60.2, 60.3], "universal_anisotropy_index": 0.0, "bulk_over_shear_modulus": 2.39, "young_moduli_along_x_y_z_GPa": [159, 159, 159], "linear_compressibilities_along_x_y_z_per_TPa": [2.31, 2.31, 2.31], "longitudinal_sound_speed_km_per_s": 6.21, "transverse_sound_speed_km_per_s": 3.22, "mean_sound_speed_km_per_s": 3.6, "debye_temperature_K": 484, "minimum_lattice_thermal_conductivity_W_per_m_K": 1.4}, "ground_state": {"method": "r²SCAN", "program": "dft", "energy_above_hull_meV_per_atom": 50, "magnetic_order": "none"}, "notes_on_the_results": {"notes": ["The remaining notes are on the crystal's structure and ground state.", "The crystal lies 50 meV per atom above another structure of this formula, one from our own calculations in space group P-3m1."]}, "run_times": {"this_property": ["r²SCAN relaxation in a fixed cell for the elastic constants, 2 runs (7 atoms, 256 k-points, 1 step): 7 to 8 s each on 4 vCPUs (AMD EPYC)."]}}